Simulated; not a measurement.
{"formula": "Sr2InTaO6", "space_group": "P2_1/c", "property": "pair of antisites", "of": {"defect": "In and Ta on each other's sites", "charge": 0}, "method": {"name": "r²SCAN supercell, relaxed in a fixed cell", "program": "dft", "known_error": "It wasn't checked against measurement; in our tests larger cells changed it by up to 0.52 eV, and may change it by more where the two atoms aren't neighbours or leave their sites."}, "notes": ["Two nearby atoms of unlike elements, from among In, Sr and Ta, were exchanged in a supercell of 80 atoms that repeats every 11.5 Å, and all atoms were relaxed in the fixed cell.", "Only the neutral defect was calculated, though in a crystal with a gap a charged one may cost less.", "The values leave out spin–orbit coupling.", "The remaining notes are on the crystal's structure and ground state.", "In a wide-gap oxide of Ti, V, Nb, Ta, Mo or W, the gap in r²SCAN is typically 0 to 15% below the measured edge of absorption, by our tests."], "values": {"energy_to_exchange_two_nearby_atoms_eV": 1.16}, "structure": {"cell": {"a": 5.735, "b": 5.766, "c": 9.933, "beta": 125.19}, "sites": [["Sr", "4e", 0.2555, 0.0292, 0.7496], ["In", "2a", 0, 0, 0], ["Ta", "2d", 0.5, 0, 0.5], ["O", "4e", 0.1913, 0.0158, 0.2606], ["O", "4e", 0.2623, 0.7064, 0.0352], ["O", "4e", 0.3327, 0.2264, 0.0375]], "relaxed_in": "r²SCAN", "starting_structure": "a measured one from the Crystallography Open Database"}, "ground_state": {"method": "r²SCAN", "program": "dft", "energy_above_hull_meV_per_atom": 0, "magnetic_order": "none"}, "notes_on_the_results": {"notes": ["The cheapest pair is In–Ta (4.06 Å), whose exchange takes 1.16 eV.", "The mean distance to the atoms that were nearest to each site goes from 2.16 to 2.00 Å with Ta on In's site (6 O, which end at 1.91 to 2.07 Å) and from 1.99 to 2.14 Å with In on Ta's site (6 O).", "The crystal's gap in r²SCAN is 4.79 eV, and the swap leaves 2.0 electrons in it, about 0.4 eV above the valence band, and 2.0 empty states in it, about 4.4 eV above the valence band. Further empty levels lie down to about 0.2 eV under the conduction band, and further filled levels lie up to about 0.2 eV above the valence band.", "One Sr lies 6.6 Å away, about as far as the supercell reaches, yet its bond to one O, which is 4.8 Å from the defect, goes from 2.86 to 2.74 Å. So the distortion may be that of the defect and its copies together, and a lone one's may differ. A learned potential (PET-OMat) gave DFT its first guess, and found no other low minimum by pushing the atoms around this pair, leaving aside any in which it goes back. Further pairs were relaxed only with that potential, which puts In–Sr (3.66 Å), In–Sr (3.54 Å), In–Sr (3.39 Å) and 5 more higher, though it can misrank them."]}, "run_times": {"this_property": ["The learned potential PET-OMat, relaxations of a supercell with an antisite pair (80 atoms, 9 defect positions): 49 s on 16 vCPUs (AMD EPYC).", "r²SCAN relaxation in a fixed cell, 2 runs (80 atoms, 6 k-points, 5 steps): 27 to 31 s each on 16 vCPUs (Intel Xeon).", "r²SCAN single point, 3 runs (80 atoms): from 54 s to 67 s (both of those: 6 k-points, spin-polarised) on 16 vCPUs (Intel Xeon), summing to 3.0 min.", "r²SCAN single point, 2 runs (20 atoms): 17 s (24 k-points) and 27 s (64 k-points) on 4 vCPUs (Intel Xeon).", "Together these used 80 vCPU-minutes.", "Its runs, timed or not, include those on the perfect crystal."]}}